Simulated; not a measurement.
{"formula": "LiUF5", "space_group": "I4_1/a", "property": "magnetic ordering temperature, exchange couplings and magnons", "method": {"name": "r²SCAN+U (U = 1 eV on uranium) fit to collinear orders' energies, with a classical Monte Carlo", "program": "The DFT code and UppASD 6.0.2", "known_error": "Our tests had too few crystals with such spins to give its error."}, "notes": ["These values belong to the calculated collinear order, which may well not be the real one, and another order would have others.", "The couplings are from the energies of collinear orders, with the relaxed crystal held. 12 runs were made, in cells of up to 112 atoms. The k-meshes have 8 to 24 points.", "The Curie–Weiss temperature is much rougher than an ordering temperature, and can have the wrong sign where couplings compete.", "With the same couplings, quantum spins S would have mean-field and Curie–Weiss temperatures (S + 1)/S times as large as these classical ones.", "With a U the couplings and magnons may still be too strong. Classical spins order too low, which can hide that in the temperature.", "The remaining notes are on the crystal's structure and ground state.", "The ground state's moments on uranium are the spins alone, without the orbital moments that spin–orbit coupling brings. The real moments on uranium, and their order, may be quite different, or they may vanish.", "In our tests on UO₂, CeO₂ and CeF₃, the gap in r²SCAN+U was about 1 to 3 eV too narrow (against the measured gaps in Chen and Kaltsoyannis, J. Phys. Chem. C 126, 11426, 2022; Lukens et al., Chemical Science, 2023; and Itoh et al., Journal of Luminescence, 2009).", "r²SCAN+U can choose the wrong magnetic order, or give one to a crystal that really has none."], "caution": "Some of these results are doubtful; see the notes after them.", "values": {"curie_temperature_K": null}, "structure": {"origin_choice": 2, "cell": {"a": 14.866, "c": 6.511}, "sites": [["Li", "16f", 0.0634, 0.1687, 0.2732], ["U", "16f", 0.0608, 0.0562, 0.7492], ["F", "16f", 0.0364, 0.0527, 0.3731], ["F", "16f", 0.0495, 0.1705, 0.9806], ["F", "16f", 0.066, 0.3568, 0.6742], ["F", "16f", 0.0721, 0.4559, 0.9961], ["F", "16f", 0.1565, 0.4541, 0.3854]], "relaxed_in": "r²SCAN+U (U = 1 eV on uranium)", "starting_structure": "a measured one from the Crystallography Open Database"}, "ground_state": {"method": "r²SCAN+U", "program": "dft", "energy_above_hull_meV_per_atom": 0, "magnetic_order": "ferromagnetic", "kind_of_order_is_decided_in_this_method": false}, "notes_on_the_results": {"notes": ["Because of the f moments of U, none of the figures below is given as a value.", "They are fitted to E = −Σ J e·e over pairs of unit vectors, so a positive J favours parallel spins. There are 7 couplings, out to 6.5 Å, which take in those of longer bonds. The fit misses the energies by 0.00 meV per spin, where those energies span 0.69 meV per spin. The spins are U 2.0 μB, by the orders' net moments. Spin–orbit coupling is left out, and the functional describes the f moments of U badly, so what follows may be far from the truth.", "The chief couplings in meV, each with the first atom's number of such neighbours: U–U +0.26 (1 at 4.07 Å), −0.03 (1 at 4.09 Å), +0.22 (2 at 4.46 Å), +0.06 (2 at 4.57 Å), −0.02 (1 at 6.04 Å), +0.01 (2 at 6.41 Å), 0.00 (2 at 6.49 Å).", "All of one atom's couplings add up to: U +0.80 meV.", "In the model this order is stable against every small turn, so no spiral, canting or other order lies lower.", "In a classical Monte Carlo (UppASD) it orders at 1.6 K, against 3.1 K in mean field. The Curie–Weiss temperature is +3.1 K for these classical spins.", "Magnons, by UppASD's linear spin-wave theory without anisotropy: their band is 1.4 meV wide, and the stiffness D of ħω = Dq² is 1.2 meV Å², the geometric mean of three principal values that run from 0.35 to 2.3. That is an exchange stiffness A of 0.01 pJ/m.", "The remaining notes are on the crystal's structure and ground state.", "The magnetic order is undecided, since the lowest states are too close to rank with confidence."]}, "run_times": {"this_property": ["r²SCAN+U single point, 12 runs (spin-polarised): from 1.8 min (56 atoms, 24 k-points) to 6.6 min (112 atoms, 8 k-points) on 16 vCPUs (AMD EPYC), summing to 49 min.", "UppASD, classical Heisenberg Monte Carlo temperature scan with the model's ground state and spin waves (8 spins and 44 couplings per cell, supercells of some thousands of spins): 25 s on 16 vCPUs (AMD EPYC).", "Together these used 13 vCPU-hours."]}}